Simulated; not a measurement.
{"formula": "SrIr2Al2", "space_group": "I4/mmm", "property": "Mössbauer parameters", "of": {"nucleus": "193Ir"}, "method": {"name": "r²SCAN", "program": "dft", "known_error": "These runs use's own PAW data, which differ from the ground state's."}, "notes": ["Spin–orbit coupling is left out, which can move the gradients at and beside Ir. In our tests it moved some heavy elements' by next to nothing, and Bi's in Bi₂Se₃ by over half."], "structure": {"cell": {"a": 4.186, "c": 10.863}, "sites": [["Sr", "2a", 0, 0, 0], ["Ir", "4e", 0, 0, 0.3817], ["Al", "4d", 0, 0.5, 0.25]], "relaxed_in": "r²SCAN", "starting_structure": "a calculated one from the Alexandria database"}, "values": {"sites": {"Ir": {"isomer_shift_mm_per_s": 1.83, "quadrupole_splitting_mm_per_s": -1.18, "Vzz_1e21_V_per_m2": -7.65, "asymmetry": 0, "Vzz_axis": "along c (towards a neighbouring Ir)"}}}, "ground_state": {"method": "r²SCAN", "program": "dft", "energy_above_hull_meV_per_atom": 82, "magnetic_order": "none"}, "notes_on_the_results": {"notes": ["The parameters are for atoms at rest. Velocities are for the γ ray of 73 keV. The splitting has the sign of eQVzz, for the ground level's tabulated quadrupole moment Q of +751 mb (Stone, IAEA, INDC(NDS)-0833, 2021).", "By Löwdin's projections in the DFT code, Ir's d orbitals hold 8.24 electrons, and dxy + dx²−y² − (dxz + dyz)/2 − dz² is +0.14, with z along the axis of Vzz. These counts move charge from anions to cations, so they compare only between sites with like neighbours, and to about 0.03 electron. A positive imbalance makes Vzz more positive, but uneven p orbitals, which aren't counted, often outweigh it.", "The isomer shift is against Ir metal, from the density at the nucleus by a straight line that is fitted to the measured shifts of 7 sites. So few sites make the known error itself unsure, and five of them are complex ions, which we calculated in salts of our own choice."]}, "run_times": {"this_property": ["r²SCAN single point with electric field gradients (5 atoms, 4,000 k-points): 18 s on 4 vCPUs (Intel Xeon).", "r²SCAN single point with electric field gradients on a coarser k-mesh as a check (5 atoms, 1,944 k-points): 9 s on 4 vCPUs (Intel Xeon).", "r²SCAN single point (5 atoms, 864 k-points): 12 s on 4 vCPUs (Intel Xeon).", "Together these used 2.6 vCPU-minutes."]}}